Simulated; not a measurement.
{"what": "the F 1s, C 1s and O 1s XPS lines at a defect", "defect": "a dangling bond on C, backed by three Si", "passivant": "F", "place": "0.9 Å into the 4H-SiC from interface 1, 4H-SiC(11-20) under SiO₂", "stack": "SiO₂ on 4H-SiC(11-20)", "series": ["XPS lines: F on the dangling bonds in a stack of SiO₂ on 4H-SiC(11-20)"], "model": "The clean cell has 247 atoms and is 10.7 × 10.1 Å in the plane. It repeats 15 Å of 4H-SiC and 11 Å of amorphous SiO₂, with no vacuum. In the plane the 4H-SiC has r²SCAN's lattice constant (a = 3.078 Å). The film is one small, fully bonded network of about 2.2 g/cm³, which stands in for the glass. Interface 1 has seven Si–O, four C–Si and three C–O bonds to the film. Interface 2 has seven Si–O, five C–Si and two C–O bonds to the film. The cell is one of 48 networks that were annealed by switching bonds under a model of springs, with four H atoms on chosen sorts of site. The learned potential PET-MAD relaxed the lowest, and r²SCAN chose among eight for a low energy, a clean gap, a small field in the channel and a usual density. The cell was aged until 47 anneals and pushes with PET-MAD proposed nothing that r²SCAN put 0.01 eV lower. r²SCAN then relaxed its atoms and its period. A real interface has many local structures, and this is only one.", "method": "XPS binding energies by ΔSCF in VASP 6.6.1, with plane waves to 420 eV and PAW potentials, in the screened hybrid HSE06, the meta-GGA r²SCAN and the GGA PBEsol, each self-consistent. A binding energy is the total energy with one core electron taken from one atom, less the ground state's, with the atoms held. The valence electrons relax about the hole. The hole is spherical and has no spin, and the other core electrons are frozen, so there are no multiplets, spin–orbit splittings, satellites or widths. The structures were relaxed beforehand in our DFT code's HSE06. The runs have the one k-point (¼, ¼, ¼). The electron leaves the cell, and the hole's periodic images are removed by this study's own solution of Komsa and Pasquarello's model, with the layers' calculated optical permittivities. That leaves a lone hole at its nearest interface, with the thick layer on each side going on for ever, and with any layer of under 8.5 Å between them as it is. No layer has free carriers. The defect has the lowest form that a search found near its site, from starts that were built by rule or proposed by learned potentials. It's named as it was built, and its bonds show what it became. Only a few of the added and near atoms have a hole. Most near ones were picked for a bond to an added atom or for the largest change of their potential in our DFT code, so they aren't typical. Each charge has the spin that a search for lower electronic states found in our DFT code, and keeps it with the hole. Of the charges that stayed at the defect, those given are up to three that HSE06 has lowest as the Fermi level crosses the gap of 4H-SiC, with the one at its top, and the neutral one of a bare O vacancy. None under −4 was tried, and those over +4 only for some impurities and added protons. The defect's own images are removed by that model too, with static permittivities, and its cell is lined up with the clean stack at the far atoms. The PAW files are C, F, H, O and Si_GW. VASP's warning from BRMIX comes once, as a charged cell's run starts from neutral atoms' densities, and is harmless there. Where mixing didn't settle, a run went on by direct minimisation, and any error from FEXCP is that first try's.", "known_errors": "Against measurements, this study's HSE06 values (r²SCAN's at metals) were off on average by 0.32 eV (28.4%) in 55 shifts of atoms at interfaces or defects (with the right sign in 50 of the 51 of 0.3 eV or more), 0.33 eV (12.1%) in 16 shifts between layers (with the right sign in 16 of the 16 of 0.3 eV or more) and 0.42 eV (42% of a typical shift of 1 eV) in 38 lines counted from another element's or from a metal's Fermi level. Our marks are 25% with nine right signs in ten for each of the first two groups, and 0.5 eV for the third. By those, the first misses. Without GeO₂'s values, whose miss led us to change Ge's PAW file, the first group was 0.29 eV (26.6%) off, and the first misses. 49 more measured values have no calculated one. A measured peak's assignment to a bonding is itself often inferred, and some were measured on another shell, as Ga's and Ge's 3d. Of the shifts in the first two groups, O's 12 were 0.50 eV (32.1%) off. As a test of the frozen core, HSE06's shifts between gas molecules were set against all-electron ΔSCF in PySCF: F 1s was, on average over 9 shifts, 0.05 eV (3%) off, mostly too large; C 1s was, on average over 6 shifts, 0.09 eV (2%) off, mostly too large; O 1s was, on average over 15 shifts, 0.02 eV (1%) off. In r²SCAN, a cell of twice the area moved six shifts in three clean stacks by up to 0.04 eV (4% of a shift of 1 eV), and a 4 × 4 mesh of k-points by up to 0.01. A shift between two layers includes this model's interface dipole. Its error can only be judged from the band offsets, which have the functional's own error too. Over this study's defects the size checks average 0.02, 0.03 and 0.07 eV at charges 0, ±1 and ±2 (about 9, 3 and 6% of the initial-state changes), though far-reaching forms have none. At ±3 and ±4, where few have one, the correction for the defect's images averages 0.4 eV (25%). No higher charge has one, so those are the least sure. ", "conventions": "A shift is positive where the binding energy is higher, and counts from a layer's mean line in the clean stack: C 1s from that of the 4H-SiC and O 1s from that of the amorphous SiO₂. A mean line is that of the layer's regular inner atoms, with their mean initial state and the mean screening of up to three of them. A shift's initial-state part is that of the core's Kohn–Sham level in the ground state, and its final-state part is the rest, which comes from how the hole is screened. Each binding energy is calculated as a difference from the same line in a gas, and put on an absolute scale by the measured F 1s at 694.23 eV in HF (as given in Huang, J. Chem. Theory Comput., 20, 7990, 2024), C 1s at 290.91 eV in CH₄ (as given in Huang, J. Chem. Theory Comput., 20, 7990, 2024) and O 1s at 539.9 eV in H₂O (as given in Huang, J. Chem. Theory Comput., 20, 7990, 2024). A shift uses no measured value. The valence edge of 4H-SiC is its bulk's, at the layer's middle in the clean stack, in each functional's own bands, and a crystal's includes spin–orbit coupling. Its distance from this cell's last filled level is our DFT code's, with r²SCAN's for PBEsol. A measurement from the Fermi level is higher by that level's height over the edge. An IAO charge is an atom's charge in our DFT code's intrinsic atomic orbitals, in HSE06, without the hole. Atoms keep their numbers in the clean stack. A depth counts from the plane that divides two layers, which an interface's own atoms can lie on either side of. Both interfaces are 4H-SiC(11-20) under SiO₂. Added atoms follow the last. A change is an atom's binding energy with the defect, less its own in the clean stack. Places in Å count from the defect's centre, with z across the layers.", "mean_lines_of_the_clean_stack": [{"line": "C 1s", "layer": "4H-SiC", "inner_atoms": 48, "of_which_a_hole_counts_in_the_mean": 1, "shift_eV": "the zero", "C 1s binding energy from the valence edge of 4H-SiC, eV": {"HSE06": 281.5, "r²SCAN": 281.83, "PBEsol": 282.27}, "standard_deviation_of_their_initial_state_shifts_in_PBEsol_eV": 0.05, "slope_of_the_layer's_initial_state_shifts_along_z_in_PBEsol_eV_per_nm": -0.04, "part of the line that is screening by the other layers, in the continuum model, eV": 0.04}, {"line": "O 1s", "layer": "amorphous SiO₂", "inner_atoms": 26, "of_which_a_hole_counts_in_the_mean": 3, "shift_eV": "the zero", "O 1s binding energy from the valence edge of 4H-SiC, eV": {"HSE06": 530.8, "r²SCAN": 531.32, "PBEsol": 531.57}, "standard_deviation_of_their_initial_state_shifts_in_PBEsol_eV": 0.13, "slope_of_the_layer's_initial_state_shifts_along_z_in_PBEsol_eV_per_nm": -0.17, "part of the line that is screening by the other layers, in the continuum model, eV": -0.19}], "the_same_atoms_in_the_clean_stack": [{"atom": "C160", "place": "0.8 Å into the 4H-SiC from interface 1", "bonds_angstrom": {"H161": 1.096, "Si147": 1.832, "Si159": 1.857, "Si143": 1.858}, "iao_charge": -1.04, "C 1s shift, eV": {"HSE06": -0.01, "r²SCAN": 0.03, "PBEsol": -0.02}, "parts_of_PBEsol's_shift_eV": {"initial_state": -0.53, "final_state": 0.51}}, {"atom": "O243", "place": "0.6 Å into the amorphous SiO₂ from interface 1", "bonds_angstrom": {"Si155": 1.645, "Si168": 1.653}, "bond_angles_degrees": [123], "iao_charge": -0.89, "O 1s shift, eV": {"HSE06": -0.78, "r²SCAN": -0.78, "PBEsol": -0.8}, "parts_of_PBEsol's_shift_eV": {"initial_state": 0.09, "final_state": -0.89}}], "with_the_defect": [{"charge": "0", "net_spin_moment_mu_B": 0, "Fermi levels at which our DFT code's HSE06 has it lowest of the charges that stayed at the defect, in eV over the valence edge of 4H-SiC where that layer comes nearest, in a gap of 3.13 eV": [0.0, 3.13], "place": "0.2 Å into the 4H-SiC from interface 1", "new_bonds_angstrom": {"C160–F248": 1.42}, "atoms_with_a_hole": [{"atom": "F248", "which": "added", "place": "0.5 Å into the amorphous SiO₂ from interface 1", "bonds_angstrom": {"C160": 1.418}, "iao_charge": -0.31, "F 1s binding energy from the valence edge of 4H-SiC, eV": {"HSE06": 683.71, "r²SCAN": 684.23, "PBEsol": 684.47}}, {"atom": "C160", "which": "bonded to the added F", "place": "0.8 Å into the 4H-SiC from interface 1", "bonds_angstrom": {"F248": 1.418, "Si147": 1.848, "Si159": 1.869, "Si143": 1.886}, "iao_charge": -0.54, "C 1s shift, eV": {"HSE06": 1.84, "r²SCAN": 1.83, "PBEsol": 1.76}, "parts_of_PBEsol's_shift_eV": {"initial_state": 1.28, "final_state": 0.48}, "change_eV": {"HSE06": 1.85, "r²SCAN": 1.8, "PBEsol": 1.77}, "parts_of_PBEsol's_change_eV": {"initial_state": 1.81, "final_state": -0.04}}, {"atom": "O243", "which": "2.8 Å from the defect's centre", "place": "0.6 Å into the amorphous SiO₂ from interface 1", "bonds_angstrom": {"Si155": 1.631, "Si168": 1.641}, "bond_angles_degrees": [125], "iao_charge": -0.88, "O 1s shift, eV": {"HSE06": -0.98, "r²SCAN": -0.98, "PBEsol": -0.98}, "parts_of_PBEsol's_shift_eV": {"initial_state": -0.13, "final_state": -0.85}, "change_eV": {"HSE06": -0.2, "r²SCAN": -0.2, "PBEsol": -0.18}, "parts_of_PBEsol's_change_eV": {"initial_state": -0.22, "final_state": 0.04}}], "near_atoms_angstrom": {"F248": [-0.25, 0.21, 0.63], "C160": [0.25, -0.21, -0.63], "Si147": [1.96, 0.48, -0.59], "Si159": [0.26, -2.08, -0.58], "Si143": [-0.7, 0.5, -2.1], "O198": [2.46, -0.27, 0.76], "O243": [-2.69, -0.29, 0.77], "O197": [-0.35, 2.79, 0.89], "C152": [-1.52, -2.57, -0.57], "O230": [0.94, -2.81, 0.75], "C148": [1.93, 2.38, -0.48], "Si157": [0.19, 3.09, -0.63], "C142": [-2.48, -0.11, -2.09], "C144": [-0.7, 2.39, -2.08], "Si168": [-2.51, -1.92, 0.9], "Si155": [-3.36, 0.48, -0.5], "C140": [1.18, -2.63, -2.1], "C134": [2.89, -0.12, -2.1], "C128": [0.23, -0.12, -3.62]}, "PBEsol's initial-state changes of the near atoms' lines, with no hole, eV": {"C160 1s": 1.81, "Si147 2p": 0.0, "Si159 2p": -0.02, "Si143 2p": 0.05, "O198 1s": 0.01, "O243 1s": -0.22, "O197 1s": -0.19, "C152 1s": 0.07, "O230 1s": 0.04, "C148 1s": 0.09, "Si157 2p": -0.02, "C142 1s": 0.05, "C144 1s": 0.05, "Si168 2p": -0.05, "Si155 2p": -0.07, "C140 1s": 0.01, "C134 1s": 0.01, "C128 1s": 0.1}}], "agreement_of_the_functionals_on_the_changes": {"margin": 0.1, "all methods": {"on_each_atom's_sign": {"agree": 2, "disagree": 0}, "on_each_pair's_order": {"agree": 1, "disagree": 0}}, "r²SCAN against HSE06": {"on_each_atom's_sign": {"agree": 2, "disagree": 0}, "on_each_pair's_order": {"agree": 1, "disagree": 0}, "mean_difference": -0.025, "mean_absolute_difference_as_percent_of_the_mean_size": 2.4, "mean_absolute_difference_in_changes_between_atoms_as_percent_of_their_mean_size": 2.4}, "PBEsol against HSE06": {"on_each_atom's_sign": {"agree": 2, "disagree": 0}, "on_each_pair's_order": {"agree": 1, "disagree": 0}, "mean_difference": -0.03, "mean_absolute_difference_as_percent_of_the_mean_size": 4.9, "mean_absolute_difference_in_changes_between_atoms_as_percent_of_their_mean_size": 4.9}}, "median minutes for one hole on 32 CPUs, with each functional starting from the last one's orbitals": {"PBEsol": 2.4, "r²SCAN": 3.1, "HSE06": 14.0}, "run_times": ["single points of the ground state in VASP, in PBEsol, then r²SCAN, then HSE06, 2 runs (247 atoms): 1,082 to 1,221 s each on 32 vCPUs (AMD EPYC, Intel Xeon).", "single points with a core hole in VASP, in PBEsol, then r²SCAN, then HSE06, 9 runs (247 atoms): 839 to 1,453 s each on 32 vCPUs (AMD EPYC, Intel Xeon)."]}